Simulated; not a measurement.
{"formula": "RbRuO4", "space_group": "I4_1/a", "property": "Mössbauer parameters", "of": {"nucleus": "99Ru"}, "method": {"name": "r²SCAN", "program": "dft", "known_error": "In our tests its isomer shifts missed 11 measured ones by 0.06 mm/s on average, of a range of 1.9."}, "notes": ["The parameters are for atoms at rest. Velocities are for the γ ray of 89.4 keV. The coupling is eQVzz, for the excited level's tabulated quadrupole moment Q of +231 mb (Stone, IAEA, INDC(NDS)-0833, 2021).", "The hyperfine field rests on the calculated magnetic order, leaves out its orbital and dipolar parts, which can be as large, and isn't given as a value. In our tests on two oxides, with parallel spins, it was 0.9 and 2.9 times the measured one.", "The isomer shift is against Ru metal, from the density at the nucleus by a straight line that is fitted to the measured shifts of 11 sites. Four of those are complex ions, which we calculated in salts of our own choice. We haven't compared this nucleus's calculated couplings with measured ones.", "The gradients are those of the magnetic state, whose order, uneven filling of the orbitals or slight distortion can give a site a gradient or an asymmetry that the structure's symmetry forbids.", "The gradient at Ru depends on how its open d shell is filled, which spin–orbit coupling, left out here, can change. In our tests on four salts of Fe with nearly degenerate d orbitals, the splittings were mostly 1.6 to 3 times too large.", "The remaining notes are on the crystal's structure and ground state.", "r²SCAN can choose the wrong magnetic order, or give one to a crystal that really has none."], "caution": "The crystal's structure or ground state is in some doubt; see the notes after the results.", "values": {"sites": {"Ru": {"isomer_shift_mm_per_s": 0.77, "quadrupole_coupling_mm_per_s": -1.03, "Vzz_1e21_V_per_m2": -13.3, "asymmetry": 0.0, "Vzz_axis": "along c", "contact_hyperfine_field_T": null}}}, "structure": {"origin_choice": 2, "cell": {"a": 5.843, "c": 13.138}, "sites": [["Rb", "4a", 0, 0.25, 0.125], ["Ru", "4b", 0, 0.25, 0.625], ["O", "16f", 0.1109, 0.0286, 0.6964]], "relaxed_in": "r²SCAN", "starting_structure": "a calculated one from the Alexandria database"}, "ground_state": {"method": "r²SCAN", "program": "dft", "energy_above_hull_meV_per_atom": 0, "magnetic_order": "antiferromagnetic"}, "notes_on_the_results": {"notes": ["At Ru the calculation gives a contact hyperfine field of size 13.2 T.", "By Löwdin's projections, Ru's d orbitals hold 5.86 electrons, and dxy + dx²−y² − (dxz + dyz)/2 − dz² is −0.32, with z along the axis of Vzz. These counts move charge from anions to cations, so they compare only between sites with like neighbours, and to about 0.03 electron. A positive imbalance makes Vzz more positive, but uneven p orbitals, which aren't counted, often outweigh it.", "The remaining notes are on the crystal's structure and ground state.", "Without a U, the gap in r²SCAN of a compound with moments on an open d shell can be several times too narrow.", "The ground state leaves out spin–orbit coupling, which is strong on Ru, and can change or remove the moments, and with them the order and any gap."]}, "run_times": {"this_property": ["r²SCAN single point with electric field gradients (12 atoms, 192 k-points, spin-polarised): 27 s on 16 vCPUs (AMD EPYC).", "r²SCAN single point (12 atoms, 192 k-points, spin-polarised): 66 s on 16 vCPUs (Intel Xeon).", "Together these used 25 vCPU-minutes."]}}